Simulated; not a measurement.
{"formula": "LaAuSb2", "space_group": "P4/nmm", "property": "the elastic constants, and the bulk, shear and Young's moduli, in HSE06", "method": {"name": "small strains in HSE06, starting from the crystal as relaxed in HSE06", "program": "dft", "run_in": "HSE06", "as_run": ["There are no elastic constants in HSE06. A strained cell's energy doesn't fit a stress that is linear in the strain, as happens near an instability. That was in r²SCAN at HSE06's lattice, where the cells are first relaxed, so none was run in HSE06."], "in_general": "The crystal is relaxed in HSE06, with D3 dispersion if its ground state is in HSE06+D3 or has layers, chains or molecules, and strained slightly along each independent direction, in its magnetic order. Each cell's atoms are relaxed on a coarse k-mesh, and r²SCAN's change of stress on a fine one corrects for that, except in magnetic, correlated or nearly gapless insulators. The moduli are Hill's means at 0 K. The DFT code relaxes the crystal and each strained cell's atoms, and gives the stresses. Our own scripts combine them and fit the constants."}, "structure": {"origin_choice": 2, "cell": {"a": 4.42, "c": 10.696}, "sites": [["La", "2c", 0.25, 0.25, 0.254], ["Au", "2a", 0.75, 0.25, 0], ["Sb", "2b", 0.75, 0.25, 0.5], ["Sb", "2c", 0.25, 0.25, 0.8311]], "relaxed_in": "HSE06", "starting_structure": "a measured one from the Crystallography Open Database"}, "values": {"bulk_modulus_in_HSE06_in_GPa": null, "shear_modulus_in_HSE06_in_GPa": null, "Young's_modulus_in_HSE06_in_GPa": null}, "notes_on_the_results": {"notes": ["There are no elastic constants in HSE06. A strained cell's energy doesn't fit a stress that is linear in the strain, as happens near an instability. That was in r²SCAN at HSE06's lattice, where the cells are first relaxed, so none was run in HSE06."]}, "run_times": {"this_calculation": ["r²SCAN relaxation in a fixed cell for the elastic constants, 5 runs (8 atoms, 1,575 k-points): from 48 s (3 steps) to 2.9 min (6 steps) on 16 vCPUs, summing to 8.2 min."]}}